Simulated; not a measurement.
{"material": "La₀.₅Bi₀.₅GaO₃/K₀.₅Ag₀.₅SbO₃ on La₀.₅Bi₀.₅GaO₃(001)", "family": "junctions of perovskite oxides", "design": {"substrate": "La0.5Bi0.5GaO3", "face": "001", "first": "La0.5Bi0.5GaO3", "second": "K0.5Ag0.5SbO3"}, "junction": "La₀.₅Bi₀.₅GaO₃/K₀.₅Ag₀.₅SbO₃ on La₀.₅Bi₀.₅GaO₃(001)", "structure": "perovskite", "substrate": "La₀.₅Bi₀.₅GaO₃", "face": "(001)", "method": {"program": "dft", "version": "0.2.0 for most permittivities and relaxations of superlattices", "settings": "PAW at 520 eV. Each layer is relaxed in r²SCAN as a strained bulk crystal. Its band edges are those of a dielectric-dependent hybrid, which is PBE0 with its share of exact exchange set once to the inverse of the layer's electronic permittivity in r²SCAN. r²SCAN adds the shifts from a finer k-mesh and from spin–orbit coupling. The potentials at the atoms of an r²SCAN superlattice line up the two layers, whose middles are held while the interfaces relax, and the barriers are the mean of its two interfaces'."}, "check_against_measurements": {"summary": "The barrier for holes was compared with five measured junctions (Schafranek et al., 2011; Treske et al., 2015; Baniecki et al., 2017; Kim et al., 2019; Hoffmann et al., 2026), which are too few for a verdict. Two of the five are photoemission values that their authors think 0.3 and 0.4 eV too small, and two more junctions were left out since laboratories disagree. Its mean error was 0.58 eV in a value, more than the measured values' mean size of 0.34 eV, and 0.43 eV in a change between two junctions, which beats predicting no change (0.73 eV) only through one of the five. Two barriers calculated as 1.1 eV were measured as 0.16 and 0.30 eV, and one calculated as −0.54 eV as 0.15 eV. HSE06, which hadn't been chosen beforehand, did better on the same five, with 0.37 eV in a value and 0.16 eV in a change. The barrier for electrons did worse than predicting no change, with a mean error of 1.2 eV on six junctions, whose values were derived from valence offsets and gaps, or from tunnelling fits that their authors call underestimates (Kim et al., 2017 and 2019; Cho et al., 2021). Alloys and the gaps are unchecked.", "properties": {"barrier for holes": {"bar": "missed, with too few cases, an error in a change of 0.43 eV, against a bar of 0.35 and 0.73 for predicting no change, and an error in a value of 0.58 eV, against a bar of 0.17", "least_change_taken_as_resolved": "0.75 eV"}}, "failed": {"barrier for electrons": "an error in a change of 0.83 eV, against a bar of 0.13 and 0.27 for predicting no change"}}, "warnings": "An alloy is one small ordered cell, the interfaces are undoped, and the atoms don't vibrate. Whether a layer could be grown, or would relax its strain, separate or take another structure, is untested. Each bulk layer keeps a centre of inversion, so a ferroelectric is calculated unpolarised. The superlattice's free planes can polarise. In five junctions with a titanate, barring their moves in the plane changed the r²SCAN line-up by up to 0.05 eV. Relaxed in the DFT code's r²SCAN, eleven alloys' lattice constants lay from 0.1% below to 0.8% above the interpolated ones, so an alloy's strains can be out by that much. Two B cations in equal amounts are in rock-salt order, whose gap may be far from a random alloy's. The layers share an AO plane at one interface and a BO₂ plane at the other, and the barriers are the mean of the two. Those planes leave no charge even where the cations' valences differ, so any electron gas is left out.", "definitions": "The barrier for electrons is the second layer's conduction edge less the first's, and that for holes is the first's valence edge less the second's. Of the four methods, the last is the result, and the only one that the check against measurements speaks of. The substrate only sets the lattice in the plane. Strain is positive under tension, against a lattice that in an alloy is interpolated linearly between calculated ones.", "barriers_from_the_first_layer_into_the_second_eV": {"r²SCAN": {"electrons": -3.605, "holes": -0.027}, "HSE06": {"electrons": -3.912, "holes": 0.335}, "dielectric-dependent hybrid": {"electrons": -3.869, "holes": 0.26}, "that hybrid with spin–orbit coupling": {"electrons": -3.094, "holes": 0.207}}, "calculated_alignment": "staggered (type II)", "layers": [{"material": "La₀.₅Bi₀.₅GaO₃", "is_an_ordered_model_of_an_alloy": true, "strains_along_the_cell_vectors_in_the_plane_percent": [0.0, 0.0], "principal_strains_in_the_plane_percent": [0.0, 0.0], "strain_along_the_growth_percent": 0.23, "mean_bonds_A": {"Ga–O": 1.99}, "mean_B_O_B_angles_degrees": {"in the plane": 155.5, "across the plane": 155.4}, "electronic_permittivity_r2scan": 5.34, "share_of_exact_exchange": 0.187, "orbitals_of_the_edges_r2scan": {"valence": {"O 2p": 0.841, "La 4f": 0.006, "Bi 6s": 0.134}, "conduction": {"O 2s": 0.064, "O 2p": 0.128, "Ga 4p": 0.022, "La 5d": 0.074, "La 4f": 0.077, "Bi 6p": 0.629}}, "gap_eV": {"r²SCAN": 3.845, "HSE06": 4.605, "dielectric-dependent hybrid": 4.843, "that hybrid with spin–orbit coupling": 4.082}, "structure_before_relaxing_A": {"symbols": ["O", "O", "O", "O", "O", "O", "O", "O", "O", "O", "O", "O", "Ga", "Ga", "Ga", "Ga", "La", "Bi", "La", "Bi"], "cell": [[5.497, 0.0, 0.0], [0.0, 5.497, 0.0], [0.0, 0.0, 7.774]], "positions": [[1.236825, 1.511675, -0.194348], [3.985325, 1.236825, 0.194348], [1.511675, 4.260175, -0.194348], [4.260175, 3.985325, 0.194348], [0.274852, 0.0, 1.9435], [2.473648, 2.7485, 1.9435], [1.236825, 1.511675, 4.081348], [3.985325, 1.236825, 3.692652], [1.511675, 4.260175, 4.081348], [4.260175, 3.985325, 3.692652], [-0.274852, 0.0, 5.8305], [3.023352, 2.7485, 5.8305], [0.0, 0.0, 0.0], [2.7485, 2.7485, 0.0], [0.0, 0.0, 3.887], [2.7485, 2.7485, 3.887], [2.7485, 0.0, 1.9435], [0.0, 2.7485, 1.9435], [2.7485, 0.0, 5.8305], [0.0, 2.7485, 5.8305]]}, "structure_after_relaxing_A": {"symbols": ["O", "O", "O", "O", "O", "O", "O", "O", "O", "O", "O", "O", "Ga", "Ga", "Ga", "Ga", "La", "Bi", "La", "Bi"], "cell": [[5.497, 0.0, 0.0], [0.0, 5.497, 0.0], [0.0, 0.0, 7.791806]], "positions": [[1.163069, 1.584994, 7.469744], [3.906419, 1.161682, 0.267566], [1.590581, 4.335318, 7.524239], [4.333931, 3.912006, 0.322061], [0.373529, 0.149759, 1.947951], [2.302505, 2.785338, 1.947951], [1.163069, 1.584994, 4.217964], [3.906419, 1.161682, 3.628336], [1.590581, 4.335318, 4.163469], [4.333931, 3.912006, 3.573842], [5.123471, -0.149759, 5.843854], [3.194495, 2.711662, 5.843854], [-0.0, -0.0, 0.0], [2.7485, 2.7485, 0.0], [-0.0, -0.0, 3.895903], [2.7485, 2.7485, 3.895903], [2.793052, -0.176911, 1.947951], [-0.011001, 2.513268, 1.947951], [2.703948, 0.176911, 5.843854], [0.011001, 2.983732, 5.843854]]}}, {"material": "K₀.₅Ag₀.₅SbO₃", "is_an_ordered_model_of_an_alloy": true, "strains_along_the_cell_vectors_in_the_plane_percent": [-1.2, -1.2], "principal_strains_in_the_plane_percent": [-1.2, -1.2], "strain_along_the_growth_percent": 0.98, "mean_bonds_A": {"Sb–O": 1.987}, "mean_B_O_B_angles_degrees": {"in the plane": 160.2, "across the plane": 161.8}, "electronic_permittivity_r2scan": 5.29, "share_of_exact_exchange": 0.189, "orbitals_of_the_edges_r2scan": {"valence": {"O 2p": 0.392, "Ag 4d": 0.6}, "conduction": {"O 2s": 0.151, "O 2p": 0.46, "Sb 5s": 0.261, "K 4s": 0.026, "Ag 5s": 0.037, "Ag 4d": 0.062}}, "gap_eV": {"r²SCAN": 0.214, "HSE06": 1.028, "dielectric-dependent hybrid": 1.234, "that hybrid with spin–orbit coupling": 1.195}, "structure_before_relaxing_A": {"symbols": ["O", "O", "O", "O", "O", "O", "O", "O", "O", "O", "O", "O", "Sb", "Sb", "Sb", "Sb", "K", "Ag", "K", "Ag"], "cell": [[5.497, 0.0, 0.0], [0.0, 5.497, 0.0], [0.0, 0.0, 7.9254]], "positions": [[1.236825, 1.511675, -0.198152], [3.985325, 1.236825, 0.198152], [1.511675, 4.260175, -0.198152], [4.260175, 3.985325, 0.198152], [0.274826, 0.0, 1.98135], [2.473674, 2.7485, 1.98135], [1.236825, 1.511675, 4.160852], [3.985325, 1.236825, 3.764548], [1.511675, 4.260175, 4.160852], [4.260175, 3.985325, 3.764548], [-0.274826, 0.0, 5.94405], [3.023326, 2.7485, 5.94405], [0.0, 0.0, 0.0], [2.7485, 2.7485, 0.0], [0.0, 0.0, 3.9627], [2.7485, 2.7485, 3.9627], [2.7485, 0.0, 1.98135], [0.0, 2.7485, 1.98135], [2.7485, 0.0, 5.94405], [0.0, 2.7485, 5.94405]]}, "structure_after_relaxing_A": {"symbols": ["O", "O", "O", "O", "O", "O", "O", "O", "O", "O", "O", "O", "Sb", "Sb", "Sb", "Sb", "K", "Ag", "K", "Ag"], "cell": [[5.497, 0.0, 0.0], [0.0, 5.497, 0.0], [0.0, 0.0, 7.944812]], "positions": [[1.189994, 1.558547, 7.623659], [3.935071, 1.186538, -0.000297], [1.561929, 4.310462, 7.945109], [4.307006, 3.938453, 0.321153], [0.149727, 0.281489, 1.986203], [2.467403, 2.59835, 1.986203], [1.189994, 1.558547, 4.293559], [3.935071, 1.186538, 3.972703], [1.561929, 4.310462, 3.972109], [4.307006, 3.938453, 3.651253], [5.347273, -0.281489, 5.958609], [3.029597, 2.89865, 5.958609], [0.0, -0.0, -0.0], [2.7485, 2.7485, -0.0], [0.0, -0.0, 3.972406], [2.7485, 2.7485, 3.972406], [2.792095, -0.043428, 1.986203], [0.032716, 2.716064, 1.986203], [2.704905, 0.043428, 5.958609], [-0.032716, 2.780936, 5.958609]]}}], "superlattice": {"thicknesses_A": {"K₀.₅Ag₀.₅SbO₃": 21.8, "La₀.₅Bi₀.₅GaO₃": 25.3}, "atoms_held": [1, 3, 6, 8, 11, 14, 17, 20, 23, 26, 29, 31, 34, 36, 39, 42, 45, 48, 51, 53, 56, 59, 63, 66, 70, 73, 76, 79, 82, 85, 89, 92, 95, 98, 102, 105, 108, 111, 115, 118], "structure_before_relaxing_A": {"symbols": ["O", "O", "O", "O", "O", "O", "O", "O", "O", "O", "O", "O", "O", "O", "O", "O", "O", "O", "O", "O", "O", "O", "O", "O", "O", "O", "O", "O", "O", "O", "O", "O", "O", "Sb", "Sb", "Sb", "Sb", "Sb", "Sb", "Sb", "Sb", "Sb", "Sb", "Sb", "K", "K", "K", "Ag", "Ag", "Ag", "K", "K", "Ag", "Ag", "Ag", "O", "O", "O", "O", "O", "O", "O", "O", "O", "O", "O", "O", "O", "O", "O", "O", "O", "O", "O", "O", "O", "O", "O", "O", "O", "O", "O", "O", "O", "O", "O", "O", "O", "O", "O", "O", "O", "O", "O", "Ga", "Ga", "Ga", "Ga", "Ga", "Ga", "Ga", "Ga", "Ga", "Ga", "Ga", "Ga", "Ga", "La", "La", "La", "Bi", "Bi", "Bi", "La", "La", "La", "La", "Bi", "Bi", "Bi"], "cell": [[5.497, 0.0, 0.0], [0.0, 5.497, 0.0], [0.0, 0.0, 47.171603]], "positions": [[1.189994, 1.558547, 46.85045], [1.189994, 1.558547, 7.623659], [1.189994, 1.558547, 15.568471], [3.935071, 1.186538, 7.944515], [3.935071, 1.186538, 15.889327], [1.561929, 4.310462, 0.000297], [1.561929, 4.310462, 7.945109], [1.561929, 4.310462, 15.889921], [4.307006, 3.938453, 8.265965], [4.307006, 3.938453, 16.210777], [0.149727, 0.281489, 1.986203], [0.149727, 0.281489, 9.931015], [0.149727, 0.281489, 17.875827], [2.467403, 2.59835, 1.986203], [2.467403, 2.59835, 9.931015], [2.467403, 2.59835, 17.875827], [1.189994, 1.558547, 4.293559], [1.189994, 1.558547, 12.238371], [1.189994, 1.558547, 20.183183], [3.935071, 1.186538, 3.972703], [3.935071, 1.186538, 11.917515], [3.935071, 1.186538, 19.862327], [1.561929, 4.310462, 3.972109], [1.561929, 4.310462, 11.916921], [1.561929, 4.310462, 19.861733], [4.307006, 3.938453, 3.651253], [4.307006, 3.938453, 11.596065], [4.307006, 3.938453, 19.540877], [5.347273, 5.215511, 5.958609], [5.347273, 5.215511, 13.903421], [3.029597, 2.89865, 5.958609], [3.029597, 2.89865, 13.903421], [3.029597, 2.89865, 21.848233], [-0.0, -0.0, -0.0], [-0.0, -0.0, 7.944812], [-0.0, -0.0, 15.889624], [2.7485, 2.7485, 7.944812], [2.7485, 2.7485, 15.889624], [-0.0, -0.0, 3.972406], [-0.0, -0.0, 11.917218], [-0.0, -0.0, 19.86203], [2.7485, 2.7485, 3.972406], [2.7485, 2.7485, 11.917218], [2.7485, 2.7485, 19.86203], [2.792095, 5.453572, 1.986203], [2.792095, 5.453572, 9.931015], [2.792095, 5.453572, 17.875827], [0.032716, 2.716064, 1.986203], [0.032716, 2.716064, 9.931015], [0.032716, 2.716064, 17.875827], [2.704905, 0.043428, 5.958609], [2.704905, 0.043428, 13.903421], [5.464284, 2.780936, 5.958609], [5.464284, 2.780936, 13.903421], [5.464284, 2.780936, 21.848233], [1.163069, 1.584994, 23.474123], [1.163069, 1.584994, 31.265929], [1.163069, 1.584994, 39.057735], [3.906419, 1.161682, 24.063751], [3.906419, 1.161682, 31.855557], [3.906419, 1.161682, 39.647363], [3.906419, 1.161682, 0.267566], [1.590581, 4.335318, 23.528618], [1.590581, 4.335318, 31.320424], [1.590581, 4.335318, 39.11223], [4.333931, 3.912006, 24.118246], [4.333931, 3.912006, 31.910052], [4.333931, 3.912006, 39.701858], [4.333931, 3.912006, 0.322061], [0.373529, 0.149759, 25.744136], [0.373529, 0.149759, 33.535942], [0.373529, 0.149759, 41.327748], [2.302505, 2.785338, 25.744136], [2.302505, 2.785338, 33.535942], [2.302505, 2.785338, 41.327748], [1.163069, 1.584994, 28.014149], [1.163069, 1.584994, 35.805955], [1.163069, 1.584994, 43.597761], [3.906419, 1.161682, 27.424521], [3.906419, 1.161682, 35.216327], [3.906419, 1.161682, 43.008133], [1.590581, 4.335318, 27.959654], [1.590581, 4.335318, 35.75146], [1.590581, 4.335318, 43.543266], [4.333931, 3.912006, 27.370027], [4.333931, 3.912006, 35.161833], [4.333931, 3.912006, 42.953639], [5.123471, 5.347241, 21.848233], [5.123471, 5.347241, 29.640039], [5.123471, 5.347241, 37.431845], [5.123471, 5.347241, 45.223651], [3.194495, 2.711662, 29.640039], [3.194495, 2.711662, 37.431845], [3.194495, 2.711662, 45.223651], [-0.0, -0.0, 23.796185], [-0.0, -0.0, 31.587991], [-0.0, -0.0, 39.379797], [2.7485, 2.7485, 23.796185], [2.7485, 2.7485, 31.587991], [2.7485, 2.7485, 39.379797], [2.7485, 2.7485, 0.0], [-0.0, -0.0, 27.692088], [-0.0, -0.0, 35.483894], [-0.0, -0.0, 43.2757], [2.7485, 2.7485, 27.692088], [2.7485, 2.7485, 35.483894], [2.7485, 2.7485, 43.2757], [2.793052, 5.320089, 25.744136], [2.793052, 5.320089, 33.535942], [2.793052, 5.320089, 41.327748], [5.485999, 2.513268, 25.744136], [5.485999, 2.513268, 33.535942], [5.485999, 2.513268, 41.327748], [2.703948, 0.176911, 21.848233], [2.703948, 0.176911, 29.640039], [2.703948, 0.176911, 37.431845], [2.703948, 0.176911, 45.223651], [0.011001, 2.983732, 29.640039], [0.011001, 2.983732, 37.431845], [0.011001, 2.983732, 45.223651]]}, "structure_after_relaxing_A": {"symbols": ["O", "O", "O", "O", "O", "O", "O", "O", "O", "O", "O", "O", "O", "O", "O", "O", "O", "O", "O", "O", "O", "O", "O", "O", "O", "O", "O", "O", "O", "O", "O", "O", "O", "Sb", "Sb", "Sb", "Sb", "Sb", "Sb", "Sb", "Sb", "Sb", "Sb", "Sb", "K", "K", "K", "Ag", "Ag", "Ag", "K", "K", "Ag", "Ag", "Ag", "O", "O", "O", "O", "O", "O", "O", "O", "O", "O", "O", "O", "O", "O", "O", "O", "O", "O", "O", "O", "O", "O", "O", "O", "O", "O", "O", "O", "O", "O", "O", "O", "O", "O", "O", "O", "O", "O", "O", "Ga", "Ga", "Ga", "Ga", "Ga", "Ga", "Ga", "Ga", "Ga", "Ga", "Ga", "Ga", "Ga", "La", "La", "La", "Bi", "Bi", "Bi", "La", "La", "La", "La", "Bi", "Bi", "Bi"], "cell": [[5.497, 0.0, 0.0], [0.0, 5.497, 0.0], [0.0, 0.0, 47.171603]], "positions": [[1.277283, 1.460989, 46.793802], [1.189994, 1.558547, 7.623659], [1.194364, 1.550716, 15.564709], [3.935071, 1.186538, 7.944515], [3.940586, 1.192295, 15.900129], [1.564209, 4.284752, -0.210911], [1.561929, 4.310462, 7.945109], [1.553082, 4.300846, 15.883158], [4.307006, 3.938453, 8.265965], [4.296313, 3.945175, 16.204026], [0.177707, 0.270425, 2.028069], [0.149727, 0.281489, 9.931015], [0.170726, 0.28314, 17.867453], [2.443276, 2.622981, 2.021576], [2.467403, 2.59835, 9.931015], [2.439534, 2.600045, 17.870059], [1.17089, 1.567531, 4.330305], [1.189994, 1.558547, 12.238371], [1.238567, 1.507187, 20.242879], [3.92432, 1.173924, 3.956494], [3.935071, 1.186538, 11.917515], [3.870136, 1.095326, 19.876811], [1.569602, 4.335049, 3.994354], [1.561929, 4.310462, 11.916921], [1.649868, 4.371093, 19.959626], [4.316756, 3.939016, 3.654928], [4.307006, 3.938453, 11.596065], [4.361246, 3.884526, 19.43467], [5.332504, 5.212297, 5.980558], [5.347273, 5.215511, 13.903421], [3.033516, 2.896406, 5.959584], [3.029597, 2.89865, 13.903421], [3.063799, 2.898928, 21.76274], [0.022142, 0.005475, 0.099146], [0.0, 0.0, 7.944812], [-0.001533, -0.004572, 15.876356], [2.7485, 2.7485, 7.944812], [2.747904, 2.747651, 15.876171], [-0.001969, 0.002283, 4.012761], [0.0, 0.0, 11.917218], [-0.001137, -0.025205, 19.835585], [2.736061, 2.748201, 3.960357], [2.7485, 2.7485, 11.917218], [2.778025, 2.744281, 19.835836], [2.807543, 5.431325, 1.93808], [2.792095, 5.453572, 9.931015], [2.787157, 5.442453, 17.852012], [0.037816, 2.738754, 1.981452], [0.032716, 2.716064, 9.931015], [0.046088, 2.689873, 17.837567], [2.705673, 0.047908, 5.961851], [2.704905, 0.043428, 13.903421], [5.451196, 2.779687, 5.963885], [5.464284, 2.780936, 13.903421], [5.476745, 2.773065, 22.049183], [1.24147, 1.501277, 23.559569], [1.163069, 1.584994, 31.265929], [1.14503, 1.606833, 39.081406], [3.92702, 1.183735, 23.944935], [3.906419, 1.161682, 31.855557], [3.893427, 1.150236, 39.614828], [3.982746, 1.189338, -0.093022], [1.578613, 4.329071, 23.725692], [1.590581, 4.335318, 31.320424], [1.602595, 4.346708, 39.135635], [4.202948, 4.031396, 24.137896], [4.333931, 3.912006, 31.910052], [4.339939, 3.911056, 39.695517], [4.389965, 3.874517, 0.161347], [0.304218, 0.208564, 25.771597], [0.373529, 0.149759, 33.535942], [0.33754, 0.172891, 41.296791], [2.351552, 2.709245, 25.77724], [2.302505, 2.785338, 33.535942], [2.340998, 2.743499, 41.312408], [1.130483, 1.621259, 27.983283], [1.163069, 1.584994, 35.805955], [1.148452, 1.56829, 43.531228], [3.877374, 1.1341, 27.504045], [3.906419, 1.161682, 35.216327], [3.894363, 1.124906, 43.100147], [1.617983, 4.364758, 27.92225], [1.590581, 4.335318, 35.75146], [1.619654, 4.361967, 43.397534], [4.374057, 3.883235, 27.413169], [4.333931, 3.912006, 35.161833], [4.357946, 3.885793, 43.016478], [5.238083, 5.251748, 21.761809], [5.136728, 5.343004, 29.650512], [5.123471, 5.347241, 37.431845], [5.239603, 5.260488, 45.227115], [3.183263, 2.723593, 29.650593], [3.194495, 2.711662, 37.431845], [3.079162, 2.825744, 45.213936], [0.001492, -0.053574, 23.80514], [0.0, 0.0, 31.587991], [-0.008909, -0.002177, 39.360248], [2.749457, 2.756764, 23.811913], [2.7485, 2.7485, 31.587991], [2.771414, 2.749456, 39.366873], [2.737408, 2.734235, 0.138148], [-0.013324, 0.004922, 27.70961], [0.0, 0.0, 35.483894], [0.022708, -0.023378, 43.228724], [2.774814, 2.75439, 27.706649], [2.7485, 2.7485, 35.483894], [2.710919, 2.738023, 43.269379], [2.800897, 5.350139, 25.773733], [2.793052, 5.320089, 33.535942], [2.8094, 5.319307, 41.319091], [5.594026, 2.490617, 25.718278], [5.485999, 2.513268, 33.535942], [5.558068, 2.495669, 41.309615], [2.713733, 0.078563, 22.059417], [2.696713, 0.181566, 29.645182], [2.703948, 0.176911, 37.431845], [2.692641, 0.121541, 45.154914], [-0.0104, 2.989503, 29.614596], [0.011001, 2.983732, 37.431845], [-0.188968, 2.928883, 45.229064]]}}, "run_times": ["r²SCAN relaxation of a strained layer in the DFT code, 4 runs (20 atoms): 33 to 57 s each on 16 vCPUs (AMD EPYC, Intel Xeon).", "r²SCAN bands and permittivity of a strained layer in the DFT code, 2 runs (20 atoms): 79 to 140 s each on 16 vCPUs (AMD EPYC, Intel Xeon).", "r²SCAN, HSE06, dielectric-dependent hybrid and spin–orbit levels of a strained layer in the DFT code, 2 runs (20 atoms): 143 to 165 s each on 16 vCPUs (AMD EPYC, Intel Xeon).", "r²SCAN relaxation of the superlattice (120 atoms): 406 s on 16 vCPUs (Intel Xeon)."]}